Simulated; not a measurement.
{"formula": "Rb2Sr2UO6", "space_group": "C2/m", "property": "orbital make-up of the electronic states", "method": {"name": "r²SCAN, with Löwdin's projections of the states", "program": "our DFT code", "known_error": "In our tests on 61 crystals, our DFT code and VASP agreed within 0.05 eV on a centre and 1 point on a share nine times in ten, but another choice of orbitals often changes a share by 10 to 60% of itself, and typically moves a centre by 0.1 eV, or by 0.3 for an early metal's d and 0.7 for a metal's p."}, "notes": ["Our DFT code projects the states on free atoms' orbitals, made orthogonal by Löwdin's method, and our own script averages over energy, so counts and shares are approximate.", "A shell's centre is the mean energy of the middle 80% of its filled states, over all its element's atoms, and its marks are the means around their 10% and 90% points. Its count includes its share of the bonds, so a formally empty shell has one too.", "What a shell has below the lowest energy that is counted, as in the 2s bands of N, O and F, is left out, so its count can be short.", "Energies are from the valence-band top, and states are counted down to −12 eV, or −17 for Rb 4p. A shell may have gaps between its marks, so its centre is a mean and needn't be a level. Weight in a distant band can pull a mark far out, and the centre too.", "In reality the 5f states of U are much changed by spin–orbit coupling and by correlation, which are left out, so their figures are only a rough guide.", "The shares of the highest filled and the lowest empty state are means over any states that are degenerate with them. Those within 0.3 eV can differ, since a flatter band nearby can outweigh that state.", "The rest of the states lies in shells that aren't named, such as most elements' outer s, or in no orbital, as between the atoms. Most metals' empty p shells aren't projected on, so their neighbours' counts and shares take in part of that weight.", "The empty d shell of Sr is projected on for the shares, and not for the counts.", "The d shells of Sr and U are wide enough to take in part of the neighbours' states, so their weight in the filled states can be too high.", "These states are calculated without spin–orbit coupling, which would split Rb 4p.", "The remaining notes are on the crystal's structure and ground state.", "Where empty 5f levels set the gap, that in r²SCAN can be far narrower than a hybrid functional's, and we haven't tested it against measurement.", "With spin–orbit coupling a gap in r²SCAN is usually too narrow, so it needn't be nearer the real one than the gap without."], "structure": {"cell": {"a": 6.35, "b": 10.7, "c": 6.878, "beta": 107.79}, "sites": [["Rb", "4g", 0, 0.172, 0], ["Sr", "4h", 0, 0.337, 0.5], ["U", "2c", 0, 0, 0.5], ["O", "4i", 0.2177, 0, 0.3248], ["O", "8j", 0.1952, 0.1459, 0.6696]], "relaxed_in": "r²SCAN", "starting_structure": "a calculated one from the Alexandria database"}, "values": {"filled_shells": {"Rb 4p": {"electrons_per_atom": 6.0, "centre_eV": -9.91, "lower_mark_eV": -10.3, "upper_mark_eV": -9.6}, "U 6d": {"electrons_per_atom": 1.8, "centre_eV": -2.46, "lower_mark_eV": -2.8, "upper_mark_eV": -2.0}, "U 5f": {"electrons_per_atom": 2.4, "centre_eV": -1.31, "lower_mark_eV": -1.9, "upper_mark_eV": -0.3}, "O 2p": {"electrons_per_atom": 4.9, "centre_eV": -1.37, "lower_mark_eV": -2.6, "upper_mark_eV": -0.2}}, "shares_within_0.3_eV_of_the_valence_band_top_percent": {"O 2p": 83, "U 5f": 6, "Sr 4d": 3, "the rest": 8}, "shares_within_0.3_eV_of_the_conduction_band_bottom_percent": {"U 5f": 98, "Sr 4d": 1, "O 2p": 1, "the rest": 1}, "shares_of_the_highest_filled_state_percent": {"O 2p": 80, "U 5f": 7, "Sr 4d": 3, "the rest": 10}, "shares_of_the_lowest_empty_state_percent": {"U 5f": 97, "Sr 4d": 1, "O 2p": 1, "the rest": 1}}, "ground_state": {"method": "r²SCAN", "program": "our DFT code", "energy_above_hull_meV_per_atom": 13, "magnetic_order": "none"}, "notes_on_the_results": {"notes": ["The highest energy at which Rb 4p holds most of the states is −9.58 eV, and the next band begins 6.65 eV above that."]}, "run_times": {"this_property": ["Our DFT code, r²SCAN single point with density of states, 2 runs (11 atoms, 100 k-points, 1,089-point k-mesh for the density of states): 17 to 29 s each on 16 vCPUs.", "Of these, the runs added for the analysis of the shells (methods run: r²SCAN) used 4.5 vCPU-minutes.", "Of these, the runs added for the analysis of the band edges (methods run: r²SCAN) used 7.7 vCPU-minutes.", "A calculation may also rest on runs that weren't added for it."]}}